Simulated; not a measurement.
{"formula": "InSnF3", "space_group": "Cmc2_1", "property": "Mössbauer parameters", "of": {"nucleus": "119Sn"}, "method": {"name": "r²SCAN+rVV10", "program": "dft", "known_error": "In our tests its isomer shifts missed 27 measured ones by 0.12 mm/s on average, and its splittings were typically a quarter off, and too large for tin(II)."}, "notes": ["The parameters are for atoms at rest. Velocities are for the γ ray of 23.87 keV. The splitting has the sign of eQVzz, for the excited level's tabulated quadrupole moment Q of −132 mb (Stone, IAEA, INDC(NDS)-0833, 2021).", "The isomer shift is against CaSnO₃ or SnO₂, from the density at the nucleus by a straight line that is fitted to the measured shifts of 27 sites. How well it ranks similar crystals hasn't been tested.", "Spin–orbit coupling is left out, which can move the gradients at and beside In and Sn. In our tests it moved some heavy elements' by next to nothing, and Bi's in Bi₂Se₃ by over half.", "The remaining notes are on the crystal's structure and ground state.", "The gap of a halide in r²SCAN+rVV10 is typically 25 to 35% too narrow, by our tests."], "caution": "The crystal's structure or ground state is in some doubt; see the notes after the results.", "values": {"sites": {"Sn": {"isomer_shift_mm_per_s": 3.58, "quadrupole_splitting_mm_per_s": 1.62, "Vzz_1e21_V_per_m2": -18.7, "asymmetry": 0.53, "Vzz_axis": "towards a neighbouring F"}}}, "structure": {"cell": {"a": 3.629, "b": 15.592, "c": 6.467}, "sites": [["In", "4a", 0, 0.1536, 0], ["Sn", "4a", 0, 0.413, 0.0034], ["F", "4a", 0, -0.0005, 0.5759], ["F", "4a", 0, 0.1676, 0.6311], ["F", "4a", 0, 0.4224, 0.3292]], "relaxed_in": "r²SCAN+rVV10", "starting_structure": "a calculated one from the Alexandria database"}, "ground_state": {"method": "r²SCAN+rVV10", "program": "dft", "energy_above_hull_meV_per_atom": 116, "magnetic_order": "none"}, "notes_on_the_results": {"notes": ["By Löwdin's projections, Sn's valence shell holds 1.70 s and 1.17 p electrons, of which the p orbital along the axis of Vzz holds 0.51 electrons, and the two across it 0.33 each on average. These counts move charge from anions to cations, so they compare only between sites with like neighbours, and to about 0.03 electron. In our tests an imbalance of under 0.2 electron followed the gradient poorly. In a few test crystals an s electron was worth about +3.6 mm/s of shift, and a p electron −0.4.", "The remaining notes are on the crystal's structure and ground state.", "The crystal's relaxation moved far from the starting structure."]}, "run_times": {"this_property": ["r²SCAN+rVV10 single point with electric field gradients (10 atoms, 200 k-points): 36 s on 4 vCPUs (Intel Xeon).", "r²SCAN+rVV10 single point (10 atoms, 200 k-points): 47 s on 4 vCPUs (Intel Xeon).", "Together these used 5.5 vCPU-minutes."]}}